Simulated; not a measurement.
{"formula": "SrZnF6", "space_group": "P-1", "property": "infrared spectrum", "method": {"name": "r²SCAN, from the harmonic vibrations at Γ and the Born charges, with those charges from Berry phases, and with the electronic permittivity in HSE06", "program": "dft", "known_error": "In our tests of r²SCAN on 200 measured infrared and Raman lines of 41 crystals, half of the frequencies were within 1.6% and nine in ten within 7%, soft ones worst, but no intensity was compared with a measurement; none of those tests was on a magnet."}, "notes": ["In our tests HSE06's electronic permittivity was 5% below the measured one in MnO, and 7 to 25% below PBEsol+U's in four oxides.", "By symmetry, the optical modes are 9Ag, seen in Raman spectra alone; and 12Au, seen in infrared spectra alone.", "Only a few kinds of bond are examined in naming a mode's motion, so it may also stretch others.", "The lines are at their harmonic, transverse frequencies. Stability away from Γ wasn't calculated. Intensities are areas, averaged over directions and for a mole of the formula as it's written. A relative one has the largest as 100, and is null where symmetry forbids the line. Only the main shares of the kinetic energy are given.", "The remaining notes are on the crystal's structure and ground state.", "Where the moments lie on non-metals, the gap in r²SCAN can be far narrower than a hybrid functional's.", "r²SCAN can choose the wrong magnetic order, or give one to a crystal that really has none."], "caution": "Some of these results are doubtful; see the notes after them.", "values": {"infrared_active_lines": 12, "strongest_line_cm-1": 457, "its_intensity_km_per_mol": 302, "total_intensity_km_per_mol": 1336, "highest_polar_longitudinal_frequency_cm-1": 508, "lines": [{"frequency_cm-1": 80, "symmetry": "Au", "relative_intensity": 45, "raman_active": false, "kinetic_energy": "F 61%, Sr 33%"}, {"frequency_cm-1": 82, "symmetry": "Ag", "relative_intensity": null, "raman_active": true, "kinetic_energy": "F 100%", "motion": "turns ZnF₆ groups"}, {"frequency_cm-1": 104, "symmetry": "Au", "relative_intensity": 30, "raman_active": false, "kinetic_energy": "Sr 40%, Zn 32%, F 28%"}, {"frequency_cm-1": 106, "symmetry": "Ag", "relative_intensity": null, "raman_active": true, "kinetic_energy": "F 100%", "motion": "turns ZnF₆ groups"}, {"frequency_cm-1": 115, "symmetry": "Au", "relative_intensity": 14, "raman_active": false, "kinetic_energy": "Sr 53%, F 35%"}, {"frequency_cm-1": 140, "symmetry": "Au", "relative_intensity": 31, "raman_active": false, "kinetic_energy": "F 77%, Zn 19%", "motion": "bends ZnF₆ groups"}, {"frequency_cm-1": 160, "symmetry": "Au", "relative_intensity": 16, "raman_active": false, "kinetic_energy": "F 51%, Zn 27%, Sr 22%", "motion": "bends ZnF₆ groups"}, {"frequency_cm-1": 166, "symmetry": "Au", "relative_intensity": 59, "raman_active": false, "kinetic_energy": "F 46%, Sr 32%, Zn 21%"}, {"frequency_cm-1": 167, "symmetry": "Ag", "relative_intensity": null, "raman_active": true, "kinetic_energy": "F 100%", "motion": "bends ZnF₆ groups"}, {"frequency_cm-1": 185, "symmetry": "Au", "relative_intensity": 8, "raman_active": false, "kinetic_energy": "F 65%, Zn 31%", "motion": "bends ZnF₆ groups"}, {"frequency_cm-1": 210, "symmetry": "Ag", "relative_intensity": null, "raman_active": true, "kinetic_energy": "F 100%", "motion": "bends ZnF₆ groups"}, {"frequency_cm-1": 227, "symmetry": "Ag", "relative_intensity": null, "raman_active": true, "kinetic_energy": "F 100%", "motion": "bends ZnF₆ groups"}, {"frequency_cm-1": 229, "symmetry": "Au", "relative_intensity": 88, "raman_active": false, "kinetic_energy": "F 80%", "motion": "bends ZnF₆ groups"}, {"frequency_cm-1": 259, "symmetry": "Ag", "relative_intensity": null, "raman_active": true, "kinetic_energy": "F 100%", "motion": "stretches Zn–F antisymmetrically"}, {"frequency_cm-1": 271, "symmetry": "Au", "relative_intensity": 14, "raman_active": false, "kinetic_energy": "F 79%, Zn 21%", "motion": "stretches Zn–F antisymmetrically"}, {"frequency_cm-1": 285, "symmetry": "Ag", "relative_intensity": null, "raman_active": true, "kinetic_energy": "F 100%", "motion": "stretches Zn–F"}, {"frequency_cm-1": 314, "symmetry": "Au", "relative_intensity": 13, "raman_active": false, "kinetic_energy": "F 79%, Zn 20%", "motion": "stretches Zn–F antisymmetrically"}, {"frequency_cm-1": 393, "symmetry": "Ag", "relative_intensity": null, "raman_active": true, "kinetic_energy": "F 100%"}, {"frequency_cm-1": 404, "symmetry": "Au", "relative_intensity": 22, "raman_active": false, "kinetic_energy": "F 99%", "motion": "bends ZnF₆ groups"}, {"frequency_cm-1": 438, "symmetry": "Ag", "relative_intensity": null, "raman_active": true, "kinetic_energy": "F 100%", "motion": "stretches Zn–F"}, {"frequency_cm-1": 457, "symmetry": "Au", "relative_intensity": 100, "raman_active": false, "kinetic_energy": "F 72%, Zn 27%", "motion": "stretches Zn–F antisymmetrically"}]}, "structure": {"cell": {"a": 4.292, "b": 4.851, "c": 5.162, "alpha": 79.33, "beta": 91.16, "gamma": 82.56}, "sites": [["Sr", "1a", 0, 0, 0], ["Zn", "1h", 0.5, 0.5, 0.5], ["F", "2i", 0.1321, 0.7353, 0.6228], ["F", "2i", 0.2133, 0.4367, 0.1971], ["F", "2i", 0.4618, 0.1652, 0.7553]], "relaxed_in": "r²SCAN", "starting_structure": "a calculated one from the Alexandria database"}, "ground_state": {"method": "r²SCAN", "program": "dft", "energy_above_hull_meV_per_atom": 93, "magnetic_order": "ferromagnetic", "kind_of_order_is_decided_in_this_method": false}, "notes_on_the_results": {"notes": ["The second strongest line, at 229 cm⁻¹, is 88% as strong as the strongest, so a small error could make them change places.", "The Born charges, as means over directions and each element's atoms, are 2.61 for Sr, 2.04 for Zn and −0.77 for F. A line's dipole needn't follow from the mean Born charges, since their principal values run from 0.99 to 3.33 for Zn and from −1.94 to 0.23 for F.", "The remaining notes are on the crystal's structure and ground state.", "Started from a learned potential's guess instead, DFT relaxes the crystal into another form, with space group R-3 and 12.29 Å³ per atom, which is 6 meV per atom lower, and which the energy above the hull doesn't count.", "The magnetic order is undecided, since the lowest states are too close to rank with confidence.", "The gap depends on the order: in r²SCAN and on the same k-points, another state, with opposed spins and no net moment, has a gap that is 0.27 eV wider."]}, "run_times": {"this_property": ["r²SCAN finite-difference Γ-point phonons with their ground state (8 atoms, 392 k-points, spin-polarised): 5.3 min on 16 vCPUs (Intel Xeon).", "r²SCAN single point with Berry-phase polarisation, 25 runs (8 atoms, 504 k-points, spin-polarised): 12 to 47 s each on 16 vCPUs (Intel Xeon), summing to 12 min.", "HSE06 single point (8 atoms, 75 k-points, spin-polarised): 31 s on 16 vCPUs (Intel Xeon).", "HSE06 DFPT permittivity and Born charges with their ground state (8 atoms, 75 k-points, further k-points of its own for the field's response, spin-polarised): 5.3 min on 16 vCPUs (Intel Xeon).", "Together these used 6.3 vCPU-hours."]}}